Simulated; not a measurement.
{"formula": "GeSb2Te4", "space_group": "R3m", "property": "point defect", "of": {"defect": "Te on Sb's site", "site": ["Sb", "3a", 0, 0, 0.2422]}, "method": {"name": "r²SCAN+rVV10 supercell at one k-point, searched from several starting structures in PBEsol, corrected for its size, and set against HSE06's band edges", "program": "VASP 6.6.1, with our DFT code for the band edges and the permittivity, and pydefect 0.10.1 for the correction", "known_error": "This sort of defect wasn't checked systematically, but donors' levels deeper than 0.1 eV were 0.4 eV from measured ones on average, and anion vacancies' 0.6 eV; formation energies were 0.5 eV off for Schottky and Frenkel pairs, nearly all in halides, and a like calculation of neutral oxygen vacancies was 0.8 eV off."}, "notes": ["The remaining notes are on the crystal's structure and ground state.", "Without spin–orbit coupling, a narrow gap in r²SCAN+rVV10 of a compound of Sb, Te, Hg or Tl can be too wide as well as too narrow.", "With spin–orbit coupling a gap in r²SCAN+rVV10 is usually too narrow, so it needn't be nearer the real one than the gap without."], "caution": "Some of these results are doubtful; see the notes after them.", "values": {"host_band_gap_eV": 0.4, "stable_charges": [1, -1], "further_charges_may_be_stable": true, "transition_levels": [{"charges": "+1/-1", "above_valence_band_eV": 0.09, "below_conduction_band_eV": 0.31}], "formation_energy_with_fermi_level_at_valence_band_top_eV": {"+1": 0.8, "0": 0.94, "-1": 0.98}, "formation_energy_with_fermi_level_in_mid_gap_eV": 0.78, "growth_for_these_energies": {"favours_the_defect": "most", "chemical_potentials_from_elements_at_0_K_eV": {"Te": -0.14, "Sb": -0.11}, "in_equilibrium_with": ["the phases into which the crystal would decompose, in its place", "elemental Ge", "solid GeSbTe₃ (structure by analogy)", "solid GeSb₆Te₁₀ (structure by analogy)"]}}, "structure": {"cell": {"a": 4.223, "c": 42.779}, "sites": [["Ge", "3a", 0, 0, 0], ["Sb", "3a", 0, 0, 0.2422], ["Sb", "3a", 0, 0, 0.4816], ["Te", "3a", 0, 0, 0.1081], ["Te", "3a", 0, 0, 0.3663], ["Te", "3a", 0, 0, 0.6164], ["Te", "3a", 0, 0, 0.8624]], "relaxed_in": "r²SCAN+rVV10", "starting_structure": "a calculated one from the Materials Project"}, "ground_state": {"method": "r²SCAN+rVV10", "program": "our DFT code", "energy_above_hull_meV_per_atom": 17, "magnetic_order": "none"}, "notes_on_the_results": {"notes": ["Charges from +1 to −1 were calculated, in a supercell of 49 atoms whose images lie 11.2 Å apart. There, at one mean-value k-point, away from Γ, VASP relaxed twelve defect structures with PBEsol, and then, with r²SCAN+rVV10, the best at each charge that the defect held. A relaxation stops, often at its first step in the second functional, once it is predicted to gain under 4 meV more in the first or 8 meV in the second, and that gain is counted. One that runs out of steps may have up to 50 meV left. The size correction (after Kumagai and Oba) uses a static permittivity of 23 to 141 by axis, from our DFT code's perturbation theory with r²SCAN. That functional gives this crystal a direct gap of only 0.33 eV, so the permittivity is a rough one, from a coarse k-mesh that avoids the points of high symmetry. Of two sites it is on the one that is lowest at a charge of +1, by 0.10 eV in PBEsol. Its other charges were started only there, and on another site its levels may differ.", "Aligned by the mean electrostatic potential, HSE06's valence-band top lies 0.06 eV below r²SCAN+rVV10's, and its conduction-band bottom 0.08 eV above r²SCAN+rVV10's, whose gap is 0.26 eV with the supercell's settings. Spin–orbit coupling is left out, and may narrow that gap by up to a few tenths of an eV. Unless it is said below, a deep level stays put while those edges move, so its depth changes by that edge's shift.", "The level (+1/−1) takes more than one electron at once, but there the charge 0 lies 0.05 eV higher, so near that a negative U isn't shown.", "At a charge of +1, it has 6 Te at 2.96 to 3.20 Å, where Sb had 6 Te at 3.00 to 3.15 Å. At a charge of −1, it has 6 Te at 2.89 to 3.48 Å, where Sb had 6 Te at 3.00 to 3.15 Å.", "These energies put the crystal 17 meV per atom above its competing phases of other formulas, which is within the functional's error, so it is taken as level with them, which narrows the chemical potentials' range or fixes them.", "The level (+1/−1) lies so near the valence-band top that the charge +1 may not be stable. Only the nearest neighbours are listed, so longer bonds may be left out.", "The remaining notes are on the crystal's structure and ground state.", "The crystal's relaxation moved far from the starting structure.", "Another structure of this formula, one from Alexandria in space group R-3m, lies 9 meV per atom below the crystal."]}, "run_times": {"this_property": ["Our DFT code, r²SCAN single point, 2 runs (7 atoms): 5 s (49 k-points) and 11 s (196 k-points) on 4 vCPUs (AMD EPYC).", "Our DFT code, r²SCAN single point with band energies, 7 runs (7 atoms): from 9 s (100 k-points, bands at 4 k-points) to 18 s (121 k-points, bands at 88 k-points) on 4 vCPUs (AMD EPYC), summing to 84 s.", "Our DFT code, HSE06 single point with band energies, 2 runs (7 atoms, 100 k-points): 30 min (bands at 3 k-points) and 34 min (bands at 5 k-points) on 16 vCPUs (AMD EPYC).", "Our DFT code, r²SCAN DFPT permittivity and Born charges with their ground state (7 atoms, 49 k-points): 7.0 min on 4 vCPUs (AMD EPYC).", "Our DFT code, r²SCAN DFPT Γ-point phonons with their ground state (7 atoms, 49 k-points): 7.3 min on 16 vCPUs (AMD EPYC).", "pydefect, finite-size charge corrections, 11 runs: 2 to 3 s each on 4 vCPUs (AMD EPYC), summing to 32 s.", "Its runs, timed or not, include those on the perfect crystal, and any on an element, but not those behind its hull of competing phases."]}}